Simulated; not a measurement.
{"formula": "TeSe", "space_group": "P1", "property": "point defect", "of": {"defect": "S on Se's site", "site": ["Se", "1a", 0.504, 0.23, 0.6816]}, "method": {"name": "HSE06 supercell at one k-point, with the atoms held where r²SCAN+rVV10 left them after a search in PBEsol, and corrected for its size", "program": "VASP 6.6.1, with our DFT code for the band gap and the permittivities, and pydefect 0.10.1 for the correction", "known_error": "This sort of defect wasn't checked systematically, but donors' levels deeper than 0.1 eV were 0.3 eV from measured ones on average, and anion vacancies' 0.5 eV."}, "notes": ["Charges from +2 to −2 were calculated, in a supercell of 48 atoms whose images lie 11.5 Å apart. There, at one mean-value k-point, away from Γ, VASP relaxed 20 defect structures with PBEsol, and then, with r²SCAN+rVV10, the best at each charge that the defect held. A relaxation stops, often at its first step in the second functional, once it is predicted to gain under 4 meV more in the first or 8 meV in the second, and that gain is counted. One that runs out of steps may have up to 50 meV left. The size correction (after Kumagai and Oba) uses a static permittivity of 19 to 31 by axis. Of three sites it is on the one that is lowest at a charge of 0, by 0.00 and 0.02 eV in PBEsol. Its other charges were started only there, and on another site its levels may differ.", "An electron that might trap itself beside it wasn't sought. Only the nearest neighbours are listed, so longer bonds may be left out.", "The remaining notes are on the crystal's structure and ground state.", "Without spin–orbit coupling, a narrow gap in r²SCAN+rVV10 of a compound of Sb, Te, Hg or Tl can be too wide as well as too narrow.", "With spin–orbit coupling a gap in r²SCAN+rVV10 is usually too narrow, so it needn't be nearer the real one than the gap without."], "structure": {"cell": {"a": 4.314, "b": 4.361, "c": 10.986, "alpha": 89.07, "beta": 89.46, "gamma": 61.12}, "sites": [["Te", "1a", 0, 0, 0], ["Te", "1a", 0.0043, 0.9924, 0.5149], ["Te", "1a", 0.7362, 0.7229, 0.336], ["Se", "1a", 0.5047, 0.2229, 0.1666], ["Se", "1a", 0.504, 0.23, 0.6816], ["Se", "1a", 0.7339, 0.7725, 0.8357]], "relaxed_in": "r²SCAN+rVV10", "starting_structure": "a calculated one from the Materials Project"}, "values": {"host_band_gap_eV": 1.02, "stable_charges": [0], "transition_levels": []}, "ground_state": {"method": "r²SCAN+rVV10", "program": "our DFT code", "energy_above_hull_meV_per_atom": 2, "magnetic_order": "none"}, "notes_on_the_results": {"notes": ["VASP then ran HSE06 on three of the defect's structures and on the perfect cell, with the atoms held. Those are the states that were stable in r²SCAN or might become so, and the hybrid hasn't tested any other charge. The valence-band top is the perfect cell's highest level, moved by r²SCAN's step from its k-point to the true top, and the gap of 1.0 eV is HSE06's by our DFT code. These values leave out spin–orbit coupling, which narrows the ground state's gap by 0.14 eV.", "The defect is neutral at every Fermi level, with no level found in the gap. No positive state was found to be stable in the gap (though the crossing (+2/0) lies only 0.18 eV inside the valence band). No negative state was found to be stable in the gap (though the crossing (0/−2) lies only 0.31 eV inside the conduction band).", "Counting from the valence-band top, the study from r²SCAN+rVV10's energies, in the same gap, has no level in the gap.", "At a charge of 0, it has 1 Se at 2.22 Å and 1 Te at 2.53 Å, where Se had 1 Se at 2.42 Å and 1 Te at 2.63 Å."]}, "run_times": {"this_property": ["Our DFT code, r²SCAN single point, 2 runs (6 atoms): 10 s (50 k-points) and 26 s (252 k-points) on 4 vCPUs (Intel Xeon).", "Our DFT code, r²SCAN single point with band energies, 5 runs (6 atoms): from 14 s (140 k-points, bands at 15 k-points) to 56 s (140 k-points, bands at 370 k-points) on 4 vCPUs, summing to 2.3 min.", "Our DFT code, r²SCAN single point with band energies (6 atoms, 140 k-points, bands at 15 k-points): 5 s on 16 vCPUs (AMD EPYC).", "Our DFT code, HSE06 single point with band energies (6 atoms, 96 k-points, bands at 7 k-points): 4.0 min on 16 vCPUs (AMD EPYC).", "Our DFT code, r²SCAN DFPT Γ-point phonons, permittivity and Born charges with their ground state (6 atoms, 252 k-points, further k-points of its own for the field's response): 3.2 min on 16 vCPUs (AMD EPYC).", "pydefect, finite-size charge corrections, 19 runs: 2 to 3 s each on 4 vCPUs (AMD EPYC), summing to 47 s.", "Its runs, timed or not, include those on the perfect crystal, and the semilocal search for the defect's structures."]}}